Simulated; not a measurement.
{"material": "amorphous SiO₂/largely crystalline HfO₂ with an oxide layer of 75% V and 25% Ge", "family": "dipole layers between amorphous silica and largely crystalline hafnia", "design": {"dopant": "Ge", "codopant": "V", "share": 75}, "added_cations_1e14_per_cm2": {"Ge": 1.81, "V": 5.44}, "method": "Learned potentials made this structure. NEP89 quenched the two films, and PET-MAD relaxed them, and then, with every mass set to 25 u, melted the middle of the stack at 5000 K, held it at 3200 K for 4.5 ps, cooled it to 1400 K in 9 ps and then to 100 K, and relaxed it. r²SCAN at 500 eV (PAW, Γ point, dipole correction) then relaxed it for up to 12 steps, towards 0.12 eV/Å. Atoms tagged 0 stayed where the potentials put them, and those tagged 2 moved as one body. The undoped stacks' and crystalline oxides' values were calculated beforehand in the DFT code, with the same PAW files. A threshold shift is the vacuum step of a blank, which is the same stack with a layer of HfO₂, less this stack's.", "check_against_measurements": "This method missed its check: for six elements, differences between mean shifts were 0.32 V off, where 0.25 was allowed and predicting no change gives 0.44. That supports a large change's direction, and not its size. The other quantities are unchecked. No measured shift was compared for Ge. No measured shift was compared for V.", "limits": "There is no silicon channel, gate metal or fixed charge, and the layer was put at the interface by hand. The potentials have no explicit long-range electrostatics. PET-MAD's energies favour large dipoles more than r²SCAN's do, so it probably exaggerates differences between layers. The slab's free faces can set its gap. The melt's height is fixed by an assumed volume for each oxide, which the added thickness mostly repeats.", "note": "This is one small glass. Its step scatters from glass to glass by 0.6 to 1.2 V, depending on the layer, so only the mean of many is a prediction. A state's shares are as the DFT code divides it among the atoms, and another division would give other shares.", "zero_of_the_shifts": "The blank only adds HfO₂ to HfO₂, which should shift nothing, yet its vacuum step lies 0.26 ± 0.05 V from that of the stack with no layer, for an unknown cause. So the zero of these shifts is unsure by about that much, and those from the blank were mostly more negative than the measured ones.", "threshold_shift_of_all_cells_V": {"mean": -0.283, "standard_error": 0.065, "cells": 126, "mean_from_the_stack_with_no_layer": -0.012}, "r2SCAN": {"vacuum_step_hafnia_less_silica_eV": -0.35, "slab_gap_eV": 1.401, "highest_filled_state_shares": {"Si": 0.0, "O": 0.95, "Hf": 0.04, "Ge": 0.0, "V": 0.0}, "lowest_empty_state_shares": {"Si": 0.02, "O": 0.28, "Hf": 0.0, "Ge": 0.0, "V": 0.7}, "threshold_shift_V": -0.611, "largest_force_left_eV_per_angstrom": 0.071, "dopants": {"Ge": {"effective_coordination_number": 3.88, "oxygen_bond_angstrom": 1.758, "share_of_its_oxygens_on_Si": 0.25, "share_of_its_oxygens_on_Hf": 0.25}, "V": {"effective_coordination_number": 4.04, "oxygen_bond_angstrom": 1.744, "share_of_its_oxygens_on_Si": 0.25, "share_of_its_oxygens_on_Hf": 0.42}}, "Si_O_Si_bridges": 42, "oxygens_on_one_Si": 12, "O_O_bonds": 0}, "structure_from_the_learned_potentials": {"cell_angstrom": [10.5, 10.5, 30.0], "elements": "Si O Si O O Si Si O Si O O O O Si O Si O O O O Si O Si O O Si Si Si O O O O Si O O Si O O O Si O O O Si O Si O O O O O O O Si Si O O O O O O O Si Si Si O Si O O Si O O Hf Hf Hf Hf Hf O O O Hf Hf O Hf Hf O O O O O O Hf O O O O O O Hf Hf O Hf O O O O O O Hf O O O Hf O Hf O Hf Hf O O O O O Hf O Hf O O O O O Hf Hf O Hf Hf O O O O O O O O Ge O V O O O O O V O O Ge O O O O O V O V O O O O O V V", "tags": "111100101001000000000101111000010101001010100010101100110001111111110011222122222111221121121212111112121112121222121121221212121221122121112122111111111111111111111111111", "positions_angstrom": [[7.058, 4.766, 9.16], [5.716, 4.166, 9.862], [3.169, 0.61, 13.89], [1.604, 10.467, 13.573], [0.617, 8.298, 5.866], [5.634, 7.336, 8.547], [5.453, 4.022, 11.467], [6.863, 6.361, 8.996], [9.415, 7.532, 10.588], [8.092, 10.269, 7.942], [0.619, 5.64, 6.002], [5.034, 7.875, 9.924], [3.835, 1.949, 5.376], [0.667, 4.243, 6.832], [4.625, 6.351, 7.721], [8.202, 0.136, 6.348], [4.425, 3.103, 7.617], [7.179, 9.641, 5.536], [0.771, 4.534, 8.43], [8.822, 2.155, 8.577], [4.677, 1.736, 8.456], [4.06, 4.838, 11.777], [8.435, 2.931, 7.21], [9.798, 6.397, 9.503], [6.714, 4.757, 12.25], [2.773, 5.847, 11.718], [4.332, 1.209, 11.296], [1.352, 7.004, 6.462], [7.817, 1.752, 6.225], [5.42, 7.312, 5.374], [9.778, 3.491, 6.51], [0.312, 8.422, 10.453], [3.579, 0.453, 6.019], [4.551, 10.051, 11.234], [2.006, 3.444, 6.399], [3.866, 8.619, 10.735], [9.753, 10.49, 5.868], [1.272, 7.04, 8.096], [3.292, 7.444, 11.793], [5.799, 8.831, 5.941], [3.16, 1.316, 12.388], [2.869, 7.014, 5.914], [3.392, 6.151, 19.027], [7.788, 0.97, 8.991], [6.238, 1.427, 8.78], [0.658, 9.84, 6.364], [8.245, 4.487, 10.226], [2.009, 0.063, 5.809], [1.692, 5.227, 12.829], [0.725, 9.852, 7.973], [7.896, 0.707, 10.574], [8.349, 8.741, 10.534], [3.978, 0.544, 7.597], [3.627, 3.347, 6.222], [6.721, 1.831, 16.136], [2.699, 9.023, 9.673], [5.976, 8.555, 7.534], [4.214, 4.76, 5.623], [7.401, 4.099, 7.733], [0.223, 3.739, 14.861], [1.088, 0.342, 10.545], [3.853, 1.724, 9.847], [8.263, 5.053, 11.75], [0.822, 5.945, 9.174], [8.214, 9.985, 11.577], [5.386, 2.398, 11.782], [1.162, 9.498, 9.543], [9.341, 4.241, 12.608], [4.566, 9.791, 5.458], [4.319, 6.324, 6.118], [7.153, 9.609, 12.703], [1.895, 5.792, 10.355], [6.787, 4.432, 23.094], [9.374, 2.679, 24.192], [4.124, 9.681, 24.185], [2.55, 4.234, 19.165], [9.376, 9.678, 24.19], [8.227, 0.932, 24.618], [5.378, 6.18, 22.609], [2.656, 6.181, 22.805], [1.54, 4.432, 23.096], [4.934, 6.132, 20.537], [6.485, 4.592, 20.764], [7.779, 4.344, 19.032], [9.373, 6.177, 24.192], [5.418, 4.434, 24.568], [9.111, 8.152, 20.524], [1.236, 4.554, 20.792], [0.167, 7.934, 24.558], [3.792, 2.627, 18.982], [6.476, 2.73, 19.025], [1.54, 7.932, 23.088], [9.238, 10.185, 18.44], [8.226, 4.432, 24.62], [1.231, 6.116, 16.011], [0.167, 4.427, 24.566], [7.795, 8.045, 17.526], [6.835, 9.505, 19.344], [2.487, 7.96, 19.382], [2.562, 0.847, 19.271], [6.53, 0.996, 14.78], [6.789, 7.927, 23.09], [9.975, 4.558, 17.43], [2.653, 2.684, 22.808], [6.491, 0.959, 20.928], [4.008, 0.868, 20.732], [2.744, 3.798, 16.997], [0.129, 2.674, 22.61], [5.14, 2.669, 20.498], [7.908, 6.178, 22.798], [6.497, 7.799, 21.066], [5.374, 2.69, 22.609], [6.79, 0.932, 23.09], [2.653, 9.682, 22.797], [10.346, 2.69, 20.448], [5.416, 0.933, 24.557], [7.709, 1.022, 19.199], [5.116, 9.653, 20.515], [8.227, 7.924, 24.618], [8.495, 6.311, 19.234], [7.903, 2.683, 22.804], [2.977, 7.935, 24.615], [9.224, 0.921, 20.697], [4.124, 2.683, 24.195], [9.032, 6.365, 15.792], [1.538, 0.931, 23.091], [2.936, 1.007, 17.229], [2.977, 0.93, 24.616], [3.928, 4.362, 20.736], [0.126, 9.683, 22.605], [5.418, 7.932, 24.561], [10.358, 9.771, 20.453], [6.379, 9.564, 14.501], [2.976, 4.435, 24.625], [4.125, 6.182, 24.194], [10.204, 6.254, 20.467], [5.376, 9.677, 22.602], [10.382, 8.284, 16.87], [6.059, 6.857, 18.959], [1.201, 7.872, 20.958], [0.133, 6.177, 22.611], [1.271, 0.893, 20.978], [0.167, 0.927, 24.564], [7.9, 9.679, 22.808], [0.457, 4.025, 13.191], [3.932, 7.914, 20.87], [10.478, 6.317, 16.919], [10.378, 1.841, 16.657], [9.234, 4.434, 20.599], [6.404, 7.626, 15.286], [7.99, 2.897, 15.96], [4.32, 10.035, 14.194], [9.006, 9.23, 16.986], [8.354, 9.616, 15.476], [8.937, 2.651, 18.885], [7.371, 6.639, 16.365], [9.646, 10.474, 12.314], [0.675, 2.378, 12.451], [3.079, 1.92, 14.837], [0.752, 6.553, 18.701], [7.042, 0.783, 17.307], [9.721, 3.21, 16.241], [3.785, 9.529, 18.974], [0.731, 0.689, 12.237], [1.292, 9.659, 19.046], [7.004, 5.209, 17.27], [8.801, 6.611, 11.8], [1.271, 2.565, 19.07], [5.291, 2.61, 16.414], [3.532, 2.397, 16.509], [7.399, 7.78, 19.496]]}, "structure_after_r2SCAN": {"cell_angstrom": [10.5, 10.5, 30.0], "elements": "Si O Si O O Si Si O Si O O O O Si O Si O O O O Si O Si O O Si Si Si O O O O Si O O Si O O O Si O O O Si O Si O O O O O O O Si Si O O O O O O O Si Si Si O Si O O Si O O Hf Hf Hf Hf Hf O O O Hf Hf O Hf Hf O O O O O O Hf O O O O O O Hf Hf O Hf O O O O O O Hf O O O Hf O Hf O Hf Hf O O O O O Hf O Hf O O O O O Hf Hf O Hf Hf O O O O O O O O Ge O V O O O O O V O O Ge O O O O O V O V O O O O O V V", "tags": "111100101001000000000101111000010101001010100010101100110001111111110011222122222111221121121212111112121112121222121121221212121221122121112122111111111111111111111111111", "positions_angstrom": [[7.042, 4.76, 9.161], [5.696, 4.16, 9.846], [3.02, 0.961, 13.916], [1.499, 10.7, 13.654], [0.617, 8.298, 5.866], [5.634, 7.336, 8.547], [5.399, 4.04, 11.452], [6.863, 6.361, 8.996], [9.379, 7.569, 10.598], [8.092, 10.269, 7.942], [0.619, 5.64, 6.002], [5.01, 7.922, 9.9], [3.835, 1.949, 5.376], [0.667, 4.243, 6.832], [4.625, 6.351, 7.721], [8.202, 0.136, 6.348], [4.425, 3.103, 7.617], [7.179, 9.641, 5.536], [0.771, 4.534, 8.43], [8.822, 2.155, 8.577], [4.677, 1.736, 8.456], [4.012, 4.871, 11.723], [8.435, 2.931, 7.21], [9.758, 6.448, 9.48], [6.661, 4.779, 12.22], [2.729, 5.882, 11.711], [4.244, 1.244, 11.3], [1.352, 7.004, 6.462], [7.817, 1.752, 6.225], [5.42, 7.312, 5.374], [9.778, 3.491, 6.51], [0.264, 8.465, 10.448], [3.579, 0.453, 6.019], [4.456, 10.086, 11.279], [2.006, 3.444, 6.399], [3.83, 8.646, 10.73], [9.753, 10.49, 5.868], [1.272, 7.04, 8.096], [3.257, 7.468, 11.769], [5.799, 8.831, 5.941], [3.019, 1.441, 12.322], [2.869, 7.014, 5.914], [2.995, 6.76, 18.932], [7.788, 0.97, 8.991], [6.238, 1.427, 8.78], [0.658, 9.84, 6.364], [8.23, 4.494, 10.222], [2.009, 0.063, 5.809], [1.661, 5.293, 12.84], [0.725, 9.852, 7.973], [7.92, 0.749, 10.564], [8.298, 8.77, 10.64], [3.978, 0.544, 7.597], [3.627, 3.347, 6.222], [6.458, 2.392, 15.993], [2.663, 9.051, 9.672], [5.976, 8.555, 7.534], [4.214, 4.76, 5.623], [7.401, 4.099, 7.733], [0.089, 4.029, 14.893], [1.035, 0.386, 10.547], [3.828, 1.73, 9.824], [8.214, 5.067, 11.744], [0.778, 5.958, 9.168], [8.181, 10.069, 11.624], [5.31, 2.422, 11.779], [1.131, 9.544, 9.561], [9.276, 4.257, 12.609], [4.566, 9.791, 5.458], [4.319, 6.324, 6.118], [7.056, 9.872, 12.72], [1.824, 5.822, 10.368], [6.289, 5.039, 23.03], [8.876, 3.286, 24.129], [3.626, 10.288, 24.122], [2.119, 4.85, 19.078], [8.879, 10.285, 24.126], [7.73, 1.539, 24.554], [4.88, 6.786, 22.546], [2.158, 6.788, 22.741], [1.042, 5.039, 23.033], [4.49, 6.735, 20.464], [6.014, 5.168, 20.73], [7.323, 4.922, 19.039], [8.876, 6.784, 24.128], [4.92, 5.041, 24.505], [8.647, 8.75, 20.45], [0.787, 5.163, 20.712], [-0.33, 8.54, 24.495], [3.38, 3.243, 18.877], [6.045, 3.294, 18.978], [1.043, 8.539, 23.025], [8.868, 10.752, 18.431], [7.728, 5.039, 24.557], [0.98, 6.692, 15.941], [-0.331, 5.034, 24.503], [7.53, 8.59, 17.51], [6.398, 10.085, 19.237], [2.071, 8.566, 19.323], [2.133, 1.453, 19.192], [6.352, 1.54, 14.635], [6.292, 8.533, 23.027], [9.834, 5.049, 17.334], [2.156, 3.29, 22.745], [6.022, 1.531, 20.849], [3.541, 1.475, 20.658], [2.438, 4.335, 16.85], [-0.369, 3.281, 22.547], [4.68, 3.263, 20.431], [7.41, 6.784, 22.735], [6.031, 8.422, 20.99], [4.877, 3.296, 22.546], [6.293, 1.538, 23.027], [2.155, 10.289, 22.734], [9.913, 3.277, 20.375], [4.919, 1.54, 24.494], [7.281, 1.605, 19.126], [4.693, 10.257, 20.441], [7.73, 8.531, 24.554], [8.097, 6.863, 19.204], [7.405, 3.29, 22.74], [2.479, 8.542, 24.552], [8.763, 1.52, 20.628], [3.626, 3.29, 24.131], [8.784, 6.902, 15.765], [1.04, 1.538, 23.027], [2.587, 1.578, 17.146], [2.479, 1.537, 24.553], [3.463, 4.965, 20.65], [-0.372, 10.29, 22.541], [4.92, 8.539, 24.498], [9.926, 10.374, 20.398], [6.258, 10.062, 14.509], [2.479, 5.042, 24.562], [3.628, 6.789, 24.131], [9.782, 6.824, 20.416], [4.878, 10.284, 22.538], [10.125, 8.839, 16.875], [5.694, 7.369, 18.908], [0.734, 8.474, 20.88], [-0.365, 6.784, 22.548], [0.801, 1.509, 20.899], [-0.33, 1.533, 24.501], [7.402, 10.286, 22.745], [0.393, 4.134, 13.224], [3.476, 8.515, 20.797], [10.22, 6.817, 16.863], [10.009, 2.252, 16.74], [8.786, 5.004, 20.568], [6.182, 8.137, 15.262], [7.747, 3.451, 15.853], [4.193, 10.443, 14.268], [8.761, 9.778, 16.989], [8.144, 10.16, 15.457], [8.517, 3.262, 18.793], [7.126, 7.172, 16.356], [9.62, 10.53, 12.351], [0.597, 2.485, 12.452], [2.85, 2.355, 14.714], [0.381, 7.079, 18.654], [6.734, 1.369, 17.198], [9.468, 3.652, 16.254], [3.381, 10.128, 18.899], [0.675, 0.801, 12.246], [0.886, 10.269, 19.004], [6.728, 5.723, 17.204], [8.782, 6.612, 11.786], [0.869, 3.174, 19.005], [5.003, 3.138, 16.256], [3.235, 2.939, 16.415], [7.005, 8.367, 19.45]]}, "run_times": ["melt and quench of 2 cells with the learned potential PET-MAD, 64 runs (171 atoms): 2,425 to 5,981 s each on 4 vCPUs (AMD EPYC, Intel Xeon).", "r²SCAN relaxation, 128 runs (171 atoms): 120 to 1,253 s each on 16 vCPUs (AMD EPYC, Intel Xeon).", "HSE06 single point, 4 runs (171 atoms): 640 to 1,909 s each on 16 vCPUs (AMD EPYC, Intel Xeon)."]}